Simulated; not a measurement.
{"film": "amorphous GeS₂", "guest": "Ni", "method": "Plane-wave PAW DFT in our DFT code, at Γ, in fixed periodic cells with one added atom of the guest. Many starts were proposed by a learned potential, and r²SCAN found every structure here, with a cutoff of 330 eV, coarse grids and a held total spin. Energies are single points at those structures, with a free spin and the program's search for lower electronic states, in r²SCAN, r²SCAN+rVV10 and PBEsol at 570 eV, and in HSE06 and DD-PBE0 at 510 eV. (The cutoffs are smooth, and the program's warnings quote their upper ends, 10% higher.) Another method may prefer another site, spin or path than r²SCAN's. DD-PBE0 is PBE0 with 1/ε∞ of exact exchange, here 0.23. A full shell with a wide gap was tested for a magnetic state only in r²SCAN. There is no spin–orbit coupling, and no thermal or zero-point term. A cell's highest filled and lowest empty Kohn–Sham levels are given where they lie at the guest, shifted for its images, which can put them outside the gap.", "cells": "The film is modelled by 6 periodic cells, with no surface, which were chosen from 10 for a low energy and a wide gap. First a learned NEP potential quenched them from the melt at a median rate of about 0.5 K/ps under 0.3 GPa, and the learned PET-MAD-S 1.6 annealed those. r²SCAN, in an earlier build of our DFT code, then aged each by keeping whichever of over 100 local disturbances lowered it, and r²SCAN+rVV10 relaxed it to zero stress. This record uses 2 of them. ", "check_against_measurements": "We found no measured energy of solution or charge level to check these against. In As₂Se₃, cells with Cu, Ag or Au are stablest at −1 at mid-gap, while tracers of all three drift as about +1 in the real glass. In HSE06, +1 lies under 0.1 eV higher (4% of the gap or less). The guest's Bader charge is nearly the same at both, so the glass holds the two further electrons. Ten ions' bonds in silica, two silicate glasses and As₂Se₃ were a mean of 3.7% from those in X-ray absorption, and mostly too long, which missed our mark of 3%. The measured ions have compensating charges nearby, which these lack, and six are in a glass of another composition.", "known_errors": "Cells scatter by a median 0.14 eV, and in 10 trials another seed's first search moved the stablest energy by a mean of 0.15 eV (each about 6% of a typical one), and at worst by 0.65 eV. In cells four times as large, 9 energies at charge +1 moved by a mean of 0.02 eV (about 1%), 16 at +2 by 0.10 eV (2%), and 10 at higher charges by 0.25 eV (5%), and at worst by 0.53 eV. About a tenth of charged sites have a potential that is centred away from the guest, and can be further off. VASP's r²SCAN, at the same structures, differed from 21 energies of solution by a mean of 0.04 eV (1.5%). A search twice as hard found a site over 0.1 eV lower for 16 of 81 charges, and ended that much higher for 3. Real films have rarer and deeper sites, and other defects, than a few small cells do, and their density may differ.", "film_alone": {"atoms_in_a_cell": {"Ge": 34, "S": 68}, "density_g_per_cm3": 2.77, "r²SCAN_permittivity_at_Γ_as_a_median_of_three_cells": {"static": 6.29, "optical": 4.33}, "flaws_summed_over_these_cells": {"Ge with 2 bonds": 3, "Ge with 3 bonds": 2}}, "definitions": "An energy of solution is that of moving one atom from its own crystal (ferromagnetic fcc Ni, relaxed in each semilocal method on a dense mesh), or from the vacuum, to the lowest site found in a cell. Any electrons go to or from the middle of that method's gap. A real contact sets another Fermi level, and each eV higher adds the charge × 1 eV, so a negative energy needn't mean that the metal dissolves. A charge is the whole cell's, and needn't be the guest's oxidation state. Its images are corrected by Kumagai and Oba's scheme. Charges from −1 to +3 were tried. A learned potential relaxed over 100 starts in a cell, in its voids and its bonds, and at each charge r²SCAN relaxed the lowest few and some others. The guest replaces no atom, so a slow reaction with the film could end lower. A charge has values only if r²SCAN leaves no loose electron, hole or spin in the film in at least half of the cells, though the film's own bonds may take up or give a pair of electrons. A level under 0 or over the gap lies in a band. Two of the film's atoms count as bonded up to 0.33 Å over their covalent radii's sum, unless both are Si, Ge, B or P and they share two or more N, O or C neighbours. A bond is listed as broken or made only if their distance also changes by over 0.5 Å, and a metal's contacts with metals, Si or Ge aren't listed.", "stablest_charge_at_mid-gap": {"r²SCAN": "0", "r²SCAN+rVV10": "0", "PBEsol": "0", "HSE06": "0", "DD-PBE0": "0"}, "its_mean_energy_of_solution_eV": {"from_its_crystal": {"r²SCAN+rVV10": -0.28, "PBEsol": -0.12}, "from_the_free_atom": {"r²SCAN": -4.87, "r²SCAN+rVV10": -5.13, "PBEsol": -5.58, "HSE06": -3.97, "DD-PBE0": -4.02}}, "references'_moments_μB": {"the_free_atom": 2.0, "an_atom_of_its_crystal": {"r²SCAN": 0.7, "r²SCAN+rVV10": 0.7, "PBEsol": 0.6}}, "methods_agree_on": {"the_stablest_charge": true, "the_sign_from_its_crystal": true, "the_sign_from_the_free_atom": true}, "by_charge": {"−1": {"mean_from_the_free_atom_eV": {"r²SCAN": -4.52, "r²SCAN+rVV10": -4.78, "PBEsol": -5.24, "HSE06": -3.64, "DD-PBE0": -3.7}, "r²SCAN_lowest_sites": {"cell 1": {"from_its_crystal_eV": 0.3, "charge_correction_in_that_eV": 0.2, "film's_bonds_changed": {"broken": {"Ge–S": 2}}, "neighbours_Å": "S 2.16, S 2.17, S 2.26, Ge 2.42", "guest's_Bader_charge_e": 0.49, "cell's_moment_μB": 1.0, "guest's_Hirshfeld_moment_μB": 0.85, "highest_filled_level": {"share_on_the_guest": 0.5}, "lowest_empty_level": {"share_on_the_guest": 0.36}, "atoms_within_3.6_Å_of_the_guest_xyz": "S -1.95 0.13 0.92; S 0.62 -1.07 -1.79; S 1.39 1.10 1.40; Ge 0.37 2.38 -0.26; Ge 3.14 0.48 -0.03; Ge 1.20 0.65 -2.97"}, "cell 2": {"charge_correction_in_that_eV": 0.13, "film's_bonds_changed": "none", "neighbours_Å": "S 2.18, S 2.22, S 2.32, S 2.35, Ge 2.85", "guest's_Bader_charge_e": 0.6, "cell's_moment_μB": 1.0, "guest's_Hirshfeld_moment_μB": 0.9, "highest_filled_level": {"share_on_the_guest": 0.6}, "lowest_empty_level": {"share_on_the_guest": 0.63}, "atoms_within_3.6_Å_of_the_guest_xyz": "S 1.78 1.02 0.75; S -1.50 1.59 -0.37; S -0.89 -2.06 0.58; S 0.68 -0.89 -2.07; Ge -1.18 -2.01 -1.63; Ge 2.19 -2.26 -0.64"}}}, "0": {"mean_from_the_free_atom_eV": {"r²SCAN": -4.87, "r²SCAN+rVV10": -5.13, "PBEsol": -5.58, "HSE06": -3.97, "DD-PBE0": -4.02}, "r²SCAN_lowest_sites": {"cell 1": {"from_its_crystal_eV": -0.31, "film's_bonds_changed": {"broken": {"Ge–S": 1}}, "neighbours_Å": "S 2.16, S 2.21, Ge 2.31, S 2.31", "guest's_Bader_charge_e": 0.42, "cell's_moment_μB": 0, "highest_filled_level": {"share_on_the_guest": 0.72}, "lowest_empty_level": {"share_on_the_guest": 0.29}, "atoms_within_3.6_Å_of_the_guest_xyz": "S -1.64 0.50 1.32; S 1.42 -0.62 -1.58; Ge -0.46 -2.26 0.01; S 1.28 1.89 0.34; S 1.24 -2.95 1.24"}, "cell 2": {"film's_bonds_changed": "none", "neighbours_Å": "S 2.29, S 2.29, S 2.32, S 2.38, Ge 2.69", "guest's_Bader_charge_e": 0.76, "cell's_moment_μB": 2.0, "guest's_Hirshfeld_moment_μB": 1.31, "lowest_empty_level": {"share_on_the_guest": 0.63}, "atoms_within_3.6_Å_of_the_guest_xyz": "S 1.60 1.42 0.80; S -1.27 -1.85 0.44; S 0.28 -0.60 -2.22; S -1.64 1.72 -0.23; Ge 1.81 -1.85 -0.73; Ge -1.60 -1.75 -1.76"}}}, "+1": {"mean_from_the_free_atom_eV": {"r²SCAN": -4.22, "r²SCAN+rVV10": -4.48, "PBEsol": -4.95, "HSE06": -3.35, "DD-PBE0": -3.38}, "r²SCAN_lowest_sites": {"cell 1": {"from_its_crystal_eV": 0.47, "charge_correction_in_that_eV": 0.23, "film's_bonds_changed": {"broken": {"Ge–S": 1}}, "neighbours_Å": "S 2.28, S 2.31, Ge 2.36, S 2.40, S 2.40", "guest's_Bader_charge_e": 0.63, "cell's_moment_μB": 1.0, "guest's_Hirshfeld_moment_μB": 0.9, "lowest_empty_level": {"share_on_the_guest": 0.62}, "atoms_within_3.6_Å_of_the_guest_xyz": "S -1.80 0.68 1.22; S 1.34 -0.45 -1.83; Ge -0.79 -2.21 -0.23; S 0.86 -1.89 1.20; S 1.24 2.04 0.30; Ge 2.51 -2.23 -0.52"}, "cell 2": {"charge_correction_in_that_eV": 0.23, "film's_bonds_changed": "none", "neighbours_Å": "S 2.21, S 2.25, S 2.26, S 2.34", "guest's_Bader_charge_e": 0.79, "cell's_moment_μB": 1.0, "guest's_Hirshfeld_moment_μB": 1.29, "atoms_within_3.6_Å_of_the_guest_xyz": "S -1.00 -1.92 0.45; S -1.51 1.61 -0.43; S 1.84 1.16 0.60; S 0.55 -0.66 -2.17; Ge -1.25 -2.00 -1.75"}}}, "+2": {"mean_from_the_free_atom_eV": {"r²SCAN": -3.23, "r²SCAN+rVV10": -3.48, "PBEsol": -4.33, "HSE06": -2.32, "DD-PBE0": -2.39}, "r²SCAN_lowest_sites": {"cell 1": {"from_its_crystal_eV": 1.4, "charge_correction_in_that_eV": 0.76, "film's_bonds_changed": "none", "neighbours_Å": "S 2.15, S 2.16, S 2.31, Ge 2.31", "guest's_Bader_charge_e": 0.44, "cell's_moment_μB": 0, "lowest_empty_level": {"share_on_the_guest": 0.32}, "atoms_within_3.6_Å_of_the_guest_xyz": "S -1.23 1.68 0.54; S 1.14 -1.83 -0.16; S 1.54 1.19 -1.25; Ge -1.89 -0.97 0.93; Ge 2.23 -0.86 -1.93; S -1.51 -0.78 3.13"}, "cell 2": {"charge_correction_in_that_eV": 0.8, "film's_bonds_changed": "none", "neighbours_Å": "S 2.16, S 2.22, Ge 2.29, S 2.39, Ge 2.75", "guest's_Bader_charge_e": 0.41, "cell's_moment_μB": 0, "lowest_empty_level": {"share_on_the_guest": 0.31}, "atoms_within_3.6_Å_of_the_guest_xyz": "S -0.88 1.09 1.65; S 0.83 -1.85 -0.90; Ge 2.09 0.25 0.90; S -2.19 -0.32 -0.90; Ge -1.34 -2.36 -0.45"}}}}, "charges_with_no_value": {"+3": "In r²SCAN a hole lies in the film, or in a new bond between its anions, in most or all of the cells."}, "doubts": ["Some of these results are doubtful; see the notes after them."], "notes_on_the_results": {"doubts": ["At charge −1 in cell 1, the guest binds to or undoes a flaw of the cell's own (Ge with 2 bonds), which may hold some of the charge, and may be rarer in a real film.", "At charge −1 in cell 2, the film ends 0.37 eV lower in r²SCAN once the guest is taken out again, and that gain isn't counted.", "At charge 0 in cell 1, the guest binds to or undoes a flaw of the cell's own (Ge with 2 bonds), which may hold some of the charge, and may be rarer in a real film.", "At charge 0 in cell 2, the guest binds to or undoes a flaw of the cell's own (Ge with 3 bonds), which may hold some of the charge, and may be rarer in a real film.", "At charge 0 in cell 2, the film ends 0.37 eV lower in r²SCAN once the guest is taken out again, and that gain isn't counted.", "At charge +1 in cell 1, the guest binds to or undoes a flaw of the cell's own (Ge with 2 bonds), which may hold some of the charge, and may be rarer in a real film.", "At charge +1 in cell 2, in r²SCAN, r²SCAN+rVV10 and PBEsol, a hole lies in the film, or in a new bond between its anions.", "At charge +2 in cell 1, the guest binds to or undoes a flaw of the cell's own (Ge with 2 bonds), which may hold some of the charge, and may be rarer in a real film.", "At charge +2 in cell 2, the guest binds to or undoes a flaw of the cell's own (Ge with 3 bonds), which may hold some of the charge, and may be rarer in a real film."]}, "run_times": ["the guest's starting places, by geometry alone, 2 runs: 17 to 18 s each on 4 vCPUs (Intel Xeon).", "relaxations with a learned potential, and not DFT, 20 runs (103 atoms): 3 to 22 s each on one shared H100.", "relaxations at each charge, in r²SCAN at the searches' cutoff, in our DFT code, 2 runs (103 atoms): 248 to 295 s each on one H100.", "single points in r²SCAN, then r²SCAN+rVV10, then PBEsol, with the search for lower states, in our DFT code, 10 runs (102 to 103 atoms): 80 to 767 s each on 8 vCPUs (AMD EPYC, AMD EPYC 9755, Intel Xeon Platinum 8488C).", "single points in HSE06, then DD-PBE0, with the search for lower states, in our DFT code, 2 runs (102 atoms): 15 to 22 s each on one H200.", "single points in HSE06, then DD-PBE0, with the search for lower states, in our DFT code, 6 runs (103 atoms): 40 to 78 s each on one H100.", "single points in HSE06, then DD-PBE0, with the search for lower states, in our DFT code, 2 runs (103 atoms): 1,359 to 2,350 s each on 16 vCPUs (Intel Xeon 6975P-C).", "relaxations of the film with the guest taken out, in r²SCAN at the searches' cutoff, in our DFT code, 2 runs (102 atoms): 386 to 649 s each on 4 vCPUs (AMD EPYC, AMD EPYC 9755).", "single points in r²SCAN, with the search for lower states, in our DFT code, 2 runs (102 atoms): 155 to 248 s each on 8 vCPUs (AMD EPYC 9755).", "the free atom in r²SCAN, in our DFT code (1 atoms): 366 s on 8 vCPUs (AMD EPYC).", "the free atom in r²SCAN+rVV10, in our DFT code (1 atoms): 402 s on 8 vCPUs (AMD EPYC).", "the free atom in PBEsol, in our DFT code (1 atoms): 344 s on 8 vCPUs (AMD EPYC).", "the free atom in HSE06, in our DFT code (1 atoms): 171 s on 8 vCPUs (AMD EPYC).", "the free atom in DD-PBE0, in our DFT code (1 atoms): 319 s on 8 vCPUs (AMD EPYC).", "the guest's own crystal, relaxed in r²SCAN, in our DFT code (1 atoms): 9 s on 8 vCPUs (AMD EPYC).", "the guest's own crystal, relaxed in r²SCAN+rVV10, in our DFT code (1 atoms): 8 s on 8 vCPUs (AMD EPYC).", "the guest's own crystal, relaxed in PBEsol, in our DFT code (1 atoms): 8 s on 8 vCPUs (AMD EPYC)."]}